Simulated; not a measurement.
{"formula": "Be5Te3Se2", "space_group": "I-4m2", "property": "spin–orbit splittings at the band edges", "method": {"name": "r²SCAN with spin–orbit coupling", "program": "dft", "known_error": "In our tests on 11 semiconductors with no atom heavier than tellurium, r²SCAN's split-off energies were typically 5% under the measured ones (in Carrier and Wei, arXiv:cond-mat/0403409), while its gaps are usually too narrow, and its spin splittings have had only one test against measurement (Sakano et al., arXiv:1205.3005)."}, "notes": ["The bands, and so the gap, were made self-consistent with spin–orbit coupling, with no atom moved.", "Coordinates of k are in the reciprocal axes of the conventional cell.", "The remaining notes are on the crystal's structure and ground state.", "The gap in r²SCAN is typically 20 to 30% too narrow, by our tests.", "With spin–orbit coupling a gap in r²SCAN is usually too narrow, so it needn't be nearer the real one than the gap without."], "values": {"r²SCAN_gap_without_the_coupling_eV": 2.33, "r²SCAN_gap_with_the_coupling_eV": 2.07, "valence_top_at": "Γ", "conduction_bottom_at": "zone-boundary point k = (0, 0, 1)", "valence_split_off_energy_eV": 0.79, "valence_spin_splitting_meV": 0, "valence_spin_splitting_coefficient_α_eV_Å": "under 0.05", "conduction_spin_splitting_meV": 0, "conduction_spin_splitting_coefficient_α_eV_Å": "under 0.05"}, "structure": {"cell": {"a": 3.871, "c": 27.198}, "sites": [["Be", "2a", 0, 0, 0], ["Be", "4e", 0, 0, 0.1968], ["Be", "4e", 0, 0, 0.4098], ["Te", "2c", 0, 0.5, 0.25], ["Te", "4f", 0, 0.5, 0.6437], ["Se", "4f", 0, 0.5, 0.0451]], "relaxed_in": "r²SCAN", "starting_structure": "a calculated one, made by putting other elements into a structure from the Materials Project or the Crystallography Open Database and relaxing it with the learned potential PET-OMat"}, "ground_state": {"method": "r²SCAN", "program": "dft", "energy_above_hull_meV_per_atom": 34, "magnetic_order": "none"}, "notes_on_the_results": {"notes": ["Without the coupling, the valence edge at Γ has three levels within 239 meV. With it, the second pair of levels there lies 176 meV lower than the first, and the third 905 meV lower. That fits one threefold level which the crystal field has split, with a split-off energy of 792 meV, though the levels' orbitals weren't examined.", "Without the coupling, the conduction edge isn't a threefold level that lies clear of the other bands, so it gets no split-off energy.", "Spins at the valence edge: the band's two branches lie within 1 meV of each other. Near Γ they have no splitting that is linear in k, or one with a coefficient under 0.05 eV Å.", "Spins at the conduction edge: the band's two branches lie within 1 meV of each other. Near the zone-boundary point k = (0, 0, 1) they have no splitting that is linear in k, or one with a coefficient under 0.05 eV Å."]}, "run_times": {"this_property": ["r²SCAN+SOC single point with band energies (10 atoms, 49 k-points, with a search for the band edges over many further k-points): 79 s on 16 vCPUs (AMD EPYC)."]}}